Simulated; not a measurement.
{"material": "amorphous SiO₂/largely crystalline HfO₂ with an oxide layer of 75% Ta and 25% B", "family": "dipole layers between amorphous silica and largely crystalline hafnia", "design": {"dopant": "Ta", "codopant": "B", "share": 25}, "added_cations_1e14_per_cm2": {"B": 1.81, "Ta": 5.44}, "method": "Learned potentials made this structure. NEP89 quenched the two films, and PET-MAD relaxed them, and then, with every mass set to 25 u, melted the middle of the stack at 5000 K, held it at 3200 K for 4.5 ps, cooled it to 1400 K in 9 ps and then to 100 K, and relaxed it. r²SCAN at 500 eV (PAW, Γ point, dipole correction) then relaxed it for up to 12 steps, towards 0.12 eV/Å. Atoms tagged 0 stayed where the potentials put them, and those tagged 2 moved as one body. The undoped stacks' and crystalline oxides' values were calculated beforehand in the DFT code, with the same PAW files. A threshold shift is the vacuum step of a blank, which is the same stack with a layer of HfO₂, less this stack's.", "check_against_measurements": "This method missed its check: for six elements, differences between mean shifts were 0.32 V off, where 0.25 was allowed and predicting no change gives 0.44. That supports a large change's direction, and not its size. The other quantities are unchecked.", "limits": "There is no silicon channel, gate metal or fixed charge, and the layer was put at the interface by hand. The potentials have no explicit long-range electrostatics. PET-MAD's energies favour large dipoles more than r²SCAN's do, so it probably exaggerates differences between layers. The slab's free faces can set its gap. The melt's height is fixed by an assumed volume for each oxide, which the added thickness mostly repeats.", "note": "This is one small glass. Its step scatters from glass to glass by 0.6 to 1.2 V, depending on the layer, so only the mean of many is a prediction. A state's shares are as the DFT code divides it among the atoms, and another division would give other shares.", "zero_of_the_shifts": "The blank only adds HfO₂ to HfO₂, which should shift nothing, yet its vacuum step lies 0.26 ± 0.05 V from that of the stack with no layer, for an unknown cause. So the zero of these shifts is unsure by about that much, and those from the blank were mostly more negative than the measured ones. This layer's mean shift is negative from the blank and positive from the stack with no layer, so the calculation doesn't show which way it moves a threshold.", "threshold_shift_of_all_cells_V": {"mean": -0.189, "standard_error": 0.071, "cells": 127, "mean_from_the_stack_with_no_layer": 0.075}, "r2SCAN": {"vacuum_step_hafnia_less_silica_eV": -1.746, "slab_gap_eV": 4.024, "highest_filled_state_shares": {"O": 0.95, "Si": 0.0, "Hf": 0.03, "Ta": 0.01, "B": 0.0}, "lowest_empty_state_shares": {"O": 0.36, "Si": 0.01, "Hf": 0.09, "Ta": 0.55, "B": 0.0}, "threshold_shift_V": -0.64, "largest_force_left_eV_per_angstrom": 0.257, "dopants": {"B": {"effective_coordination_number": 2.91, "oxygen_bond_angstrom": 1.376, "share_of_its_oxygens_on_Si": 0.67, "share_of_its_oxygens_on_Hf": 0.33}, "Ta": {"effective_coordination_number": 5.0, "oxygen_bond_angstrom": 1.929, "share_of_its_oxygens_on_Si": 0.36, "share_of_its_oxygens_on_Hf": 0.48}}, "Si_O_Si_bridges": 41, "oxygens_on_one_Si": 14, "O_O_bonds": 0}, "structure_from_the_learned_potentials": {"cell_angstrom": [10.5, 10.5, 29.0], "elements": "O Si Si Si O O O Si O O O Si Si O Si O Si Si Si O Si O O Si O O O Si Si O O O O O Si O O Si O O Si O O O O Si O O Si O O O O Si O Si O O O Si Si O O Si O O O O O O O O Hf O O Hf O O O O Hf O O Hf Hf O Hf O O O Hf O Hf O O O O O Hf O Hf O O O Hf O O Hf O O Hf Hf O O Hf O O O O Hf Hf O O O O Hf O Hf O O Hf O O O Hf O O O Hf O Hf O O Hf O O Ta O B Ta O O O Ta O O B O O O Ta O O O Ta O O Ta O O", "tags": "11100011111001000110111001011001110001011000001100101011000001110010000121212211121221122211111221212111221211112122221122111122221211222222112111111111111111111111111111", "positions_angstrom": [[4.21, 2.452, 11.795], [4.003, 3.978, 11.291], [6.31, 7.469, 9.042], [1.159, 3.825, 5.795], [6.919, 7.622, 5.811], [6.469, 1.469, 6.032], [10.034, 4.104, 9.72], [9.36, 2.703, 10.249], [0.068, 9.143, 14.171], [7.771, 3.455, 14.434], [5.343, 8.568, 9.773], [8.874, 3.632, 6.12], [10.361, 4.846, 8.296], [6.232, 1.647, 16.3], [3.841, 4.795, 5.599], [1.033, 4.197, 7.382], [7.846, 0.888, 6.709], [7.341, 0.902, 9.823], [4.593, 10.019, 9.789], [4.77, 3.497, 5.2], [6.271, 6.069, 11.824], [9.919, 1.519, 9.315], [0.202, 0.186, 16.339], [8.081, 8.376, 6.694], [1.217, 0.791, 8.032], [7.507, 5.724, 12.825], [1.856, 8.238, 7.212], [4.231, 7.526, 13.686], [0.219, 0.116, 9.18], [8.982, 2.022, 6.414], [10.392, 9.069, 8.664], [5.353, 4.758, 11.691], [5.41, 7.175, 12.652], [0.3, 1.319, 13.972], [2.26, 1.358, 6.929], [3.602, 4.779, 7.198], [3.718, 9.927, 8.422], [10.204, 0.078, 14.808], [2.317, 4.683, 5.006], [7.739, 2.453, 10.194], [3.252, 1.17, 12.077], [7.567, 8.204, 8.254], [1.594, 2.268, 5.78], [10.159, 4.002, 5.169], [4.715, 6.122, 5.277], [6.066, 3.047, 6.083], [2.693, 4.708, 11.933], [5.744, 0.665, 9.868], [0.318, 7.854, 7.688], [0.245, 6.421, 8.462], [1.745, 1.77, 11.829], [8.157, 9.908, 6.153], [9.124, 8.654, 12.117], [4.162, 3.597, 8.14], [9.719, 2.424, 11.791], [9.748, 7.934, 13.443], [7.372, 3.883, 5.558], [3.384, 2.216, 7.741], [7.768, 0.681, 8.295], [3.17, 9.232, 7.046], [5.41, 7.195, 6.287], [3.924, 3.976, 9.668], [6.736, 6.542, 10.32], [0.522, 2.337, 12.732], [5.585, 6.609, 7.802], [2.811, 0.039, 6.152], [3.596, 10.444, 11.02], [9.612, 7.793, 6.567], [8.996, 4.578, 7.443], [4.389, 8.449, 6.355], [5.712, 3.369, 7.655], [8.521, 7.535, 14.593], [4.343, 0.017, 23.565], [1.761, 0.092, 18.325], [5.815, 0.018, 22.18], [3.034, 0.073, 19.847], [3.05, 8.775, 23.937], [8.335, 7.016, 21.986], [9.262, 5.288, 15.836], [4.402, 9.072, 14.07], [0.435, 1.831, 17.84], [8.339, 3.517, 21.987], [10.162, 3.038, 19.21], [4.343, 3.518, 23.568], [6.927, 5.27, 22.472], [4.303, 8.942, 19.442], [0.226, 5.301, 17.148], [5.81, 7.019, 22.178], [0.244, 1.767, 23.988], [0.244, 8.769, 23.99], [5.999, 1.89, 18.33], [6.927, 3.713, 18.369], [8.426, 3.672, 19.798], [7.403, 1.824, 20.134], [1.982, 5.334, 20.289], [3.09, 0.019, 21.979], [5.491, 8.766, 23.993], [1.919, 8.757, 20.361], [9.595, 3.517, 23.568], [9.524, 8.558, 19.489], [1.677, 5.272, 22.466], [7.189, 8.463, 16.415], [2.345, 8.896, 15.913], [4.478, 4.958, 19.531], [1.68, 1.77, 22.465], [0.559, 7.021, 22.175], [7.109, 8.697, 20.349], [6.93, 1.768, 22.473], [2.243, 2.829, 18.214], [9.431, 5.58, 18.773], [5.797, 8.72, 17.95], [8.258, 6.975, 19.796], [5.815, 3.519, 22.181], [7.363, 5.268, 20.459], [1.679, 8.77, 22.464], [0.564, 0.02, 22.174], [0.242, 5.269, 23.991], [5.488, 5.269, 23.994], [9.748, 0.376, 18.739], [3.011, 3.59, 19.881], [9.593, 7.018, 23.568], [8.341, 0.012, 21.987], [4.222, 7.029, 17.812], [2.408, 5.238, 17.328], [9.551, 8.174, 16.693], [8.248, 10.325, 19.875], [3.088, 3.52, 21.984], [9.598, 0.016, 23.567], [8.301, 5.27, 23.941], [8.304, 1.77, 23.942], [0.266, 9.174, 17.968], [3.048, 5.274, 23.937], [4.409, 1.672, 19.446], [6.434, 5.503, 15.897], [6.928, 8.768, 22.471], [3.083, 7.028, 21.982], [0.562, 3.52, 22.175], [3.051, 1.771, 23.936], [4.34, 7.02, 23.566], [5.492, 1.768, 23.994], [2.967, 7.152, 19.701], [4.182, 6.827, 15.201], [8.301, 8.768, 23.944], [5.599, 5.261, 17.903], [6.76, 10.48, 18.469], [1.228, 6.31, 15.46], [7.794, 5.359, 14.713], [1.554, 7.475, 18.097], [8.394, 8.117, 15.967], [2.735, 7.016, 16.401], [0.043, 10.11, 10.788], [2.942, 1.539, 15.978], [6.731, 6.896, 18.466], [3.526, 10.258, 15.316], [0.729, 3.465, 16.47], [0.094, 6.594, 13.111], [9.286, 9.694, 11.215], [3.339, 0.734, 13.611], [2.815, 4.376, 14.719], [2.794, 7.027, 13.15], [2.84, 3.398, 16.357], [4.591, 3.592, 17.118], [8.566, 0.336, 14.76], [8.125, 10.312, 10.761], [1.695, 5.43, 13.444], [0.636, 3.837, 13.326], [8.932, 2.225, 16.928], [7.864, 1.922, 15.53], [4.741, 9.916, 16.685], [1.995, 1.78, 20.465]]}, "structure_after_r2SCAN": {"cell_angstrom": [10.5, 10.5, 29.0], "elements": "O Si Si Si O O O Si O O O Si Si O Si O Si Si Si O Si O O Si O O O Si Si O O O O O Si O O Si O O Si O O O O Si O O Si O O O O Si O Si O O O Si Si O O Si O O O O O O O O Hf O O Hf O O O O Hf O O Hf Hf O Hf O O O Hf O Hf O O O O O Hf O Hf O O O Hf O O Hf O O Hf Hf O O Hf O O O O Hf Hf O O O O Hf O Hf O O Hf O O O Hf O O O Hf O Hf O O Hf O O Ta O B Ta O O O Ta O O B O O O Ta O O O Ta O O Ta O O", "tags": "11100011111001000110111001011001110001011000001100101011000001110010000121212211121221122211111221212111221211112122221122111122221211222222112111111111111111111111111111", "positions_angstrom": [[4.367, 2.397, 11.873], [4.354, 3.921, 11.288], [6.341, 7.437, 9.018], [1.159, 3.825, 5.795], [6.919, 7.622, 5.811], [6.469, 1.469, 6.032], [10.037, 4.133, 9.712], [9.374, 2.732, 10.226], [0.684, 9.274, 13.708], [8.461, 3.514, 14.154], [5.356, 8.507, 9.772], [8.874, 3.632, 6.12], [10.361, 4.846, 8.296], [6.982, 1.748, 15.974], [3.841, 4.795, 5.599], [1.033, 4.197, 7.382], [7.846, 0.888, 6.709], [7.388, 0.884, 9.831], [4.635, 9.974, 9.76], [4.77, 3.497, 5.2], [6.648, 5.982, 11.708], [9.906, 1.548, 9.277], [1.074, 0.282, 15.907], [8.081, 8.376, 6.694], [1.217, 0.791, 8.032], [7.991, 5.726, 12.581], [1.856, 8.238, 7.212], [4.743, 7.682, 13.479], [0.221, 0.142, 9.141], [8.982, 2.022, 6.414], [10.392, 9.069, 8.664], [5.752, 4.63, 11.683], [5.876, 7.178, 12.479], [0.472, 1.602, 13.816], [2.26, 1.358, 6.929], [3.602, 4.779, 7.198], [3.718, 9.927, 8.422], [10.799, 0.131, 14.488], [2.317, 4.683, 5.006], [7.761, 2.432, 10.243], [3.284, 1.172, 11.967], [7.567, 8.204, 8.254], [1.594, 2.268, 5.78], [10.159, 4.002, 5.169], [4.715, 6.122, 5.277], [6.066, 3.047, 6.083], [3.122, 4.836, 11.804], [5.804, 0.595, 9.888], [0.318, 7.854, 7.688], [0.245, 6.421, 8.462], [1.878, 1.93, 11.606], [8.157, 9.908, 6.153], [9.348, 8.641, 11.974], [4.162, 3.597, 8.14], [9.842, 2.587, 11.75], [10.27, 8.034, 13.162], [7.372, 3.883, 5.558], [3.384, 2.216, 7.741], [7.768, 0.681, 8.295], [3.17, 9.232, 7.046], [5.41, 7.195, 6.287], [4.123, 3.897, 9.69], [6.905, 6.449, 10.168], [0.733, 2.582, 12.554], [5.585, 6.609, 7.802], [2.811, 0.039, 6.152], [3.622, 10.439, 10.948], [9.612, 7.793, 6.567], [8.996, 4.578, 7.443], [4.389, 8.449, 6.355], [5.712, 3.369, 7.655], [9.195, 7.562, 14.381], [5.205, 0.208, 23.163], [2.642, 0.198, 17.848], [6.678, 0.21, 21.778], [3.859, 0.268, 19.434], [3.913, 8.966, 23.535], [9.198, 7.208, 21.584], [9.93, 5.259, 15.651], [4.932, 9.275, 13.747], [1.306, 1.879, 17.373], [9.201, 3.709, 21.585], [11.001, 3.474, 18.409], [5.205, 3.709, 23.166], [7.79, 5.462, 22.07], [5.104, 9.095, 19.134], [0.899, 5.06, 16.935], [6.673, 7.21, 21.776], [1.106, 1.959, 23.586], [1.106, 8.96, 23.589], [6.851, 2.075, 17.965], [7.799, 3.896, 17.984], [9.272, 3.917, 19.385], [8.304, 2.016, 19.721], [2.811, 5.504, 19.919], [3.952, 0.21, 21.578], [6.353, 8.958, 23.591], [2.714, 8.989, 19.979], [10.457, 3.709, 23.166], [10.311, 8.736, 19.084], [2.539, 5.464, 22.064], [7.838, 8.607, 16.061], [2.85, 8.878, 15.696], [5.352, 5.02, 19.252], [2.543, 1.961, 22.063], [1.421, 7.212, 21.773], [7.934, 8.91, 19.99], [7.793, 1.959, 22.071], [3.1, 2.852, 17.793], [10.184, 5.788, 18.495], [6.512, 8.914, 17.562], [9.026, 7.191, 19.427], [6.677, 3.71, 21.779], [8.144, 5.436, 20.052], [2.542, 8.962, 22.062], [1.426, 0.211, 21.772], [1.104, 5.461, 23.589], [6.351, 5.46, 23.592], [10.658, 0.554, 18.416], [3.806, 3.768, 19.447], [10.455, 7.21, 23.166], [9.203, 0.203, 21.586], [4.917, 7.075, 17.546], [3.061, 5.25, 17.094], [10.218, 8.48, 16.344], [9.078, 10.508, 19.464], [3.95, 3.712, 21.582], [10.46, 0.207, 23.165], [9.164, 5.462, 23.54], [9.166, 1.962, 23.541], [1.097, 9.278, 17.574], [3.91, 5.465, 23.535], [5.256, 1.816, 19.071], [7.144, 5.622, 15.595], [7.791, 8.96, 22.069], [3.946, 7.219, 21.58], [1.425, 3.712, 21.774], [3.914, 1.962, 23.534], [5.202, 7.211, 23.164], [6.354, 1.959, 23.592], [3.775, 7.367, 19.382], [4.827, 7.031, 14.988], [9.164, 8.959, 23.542], [6.413, 5.433, 17.624], [7.552, 10.635, 18.091], [1.83, 6.318, 15.237], [8.501, 5.403, 14.442], [2.334, 7.598, 17.855], [9.059, 8.278, 15.658], [3.358, 7.014, 16.182], [0.155, 10.214, 10.749], [3.979, 1.699, 15.519], [7.482, 7.108, 18.124], [3.962, 10.279, 15.054], [1.598, 3.381, 15.959], [0.614, 6.717, 12.803], [9.414, 9.732, 11.147], [3.122, 0.55, 13.442], [3.513, 4.566, 14.424], [3.278, 7.206, 12.997], [3.688, 3.494, 15.981], [5.4, 3.79, 16.81], [9.15, 0.147, 14.613], [8.222, 10.312, 10.75], [2.189, 5.599, 13.28], [1.02, 4.052, 13.14], [9.688, 2.214, 16.53], [8.605, 1.909, 15.152], [5.292, 9.944, 16.368], [2.771, 1.949, 20.044]]}, "run_times": ["melt and quench of 2 cells with the learned potential PET-MAD, 64 runs (170 atoms): 2,229 to 7,857 s each on 4 vCPUs (AMD EPYC, Intel Xeon).", "r²SCAN relaxation, 128 runs (170 atoms): 117 to 1,176 s each on 16 vCPUs (AMD EPYC, Intel Xeon).", "HSE06 single point, 4 runs (170 atoms): 427 to 1,407 s each on 16 vCPUs (AMD EPYC, Intel Xeon)."]}